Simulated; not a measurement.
{"formula": "LiBaB9O15", "space_group": "R-3c", "property": "relaxed structure and ground state", "method": {"name": "PBEsol", "program": "dft", "in_general": "The crystal is relaxed with density functional theory in a plane-wave PAW code, using PBEsol, a GGA functional, with spin. DFT starts from a learned potential's guess (PET-MAD or PET-OMat) where that lies near the starting structure, and from the starting structure too where the guess goes far. A few collinear magnetic orders are tried wherever a moment survives, and the relaxation keeps the starting symmetry unless such an order lowers it. All this is at 0 K, for perfectly ordered crystals, without zero-point energy, spin–orbit coupling, a Hubbard U or long-range dispersion forces."}, "values": {"volume_Å3_per_atom": 11.52, "density_g_per_cm3": 2.67, "formation_energy_eV_per_atom": -2.589, "band_gap_eV": 5.72, "least_direct_gap_eV": 5.72, "magnetic_order": "none"}, "structure": {"cell": {"a": 10.989, "c": 17.182}, "sites": [["Li", "6a", 0, 0, 0.25], ["Ba", "6b", 0, 0, 0], ["B", "18e", 0.4327, 0, 0.25], ["B", "36f", 0.0649, 0.2698, 0.189], ["O", "18e", 0.1732, 0, 0.25], ["O", "36f", 0.0145, 0.2662, 0.9719], ["O", "36f", 0.1058, 0.5497, 0.7936]], "relaxed_in": "PBEsol", "starting_structure": "a measured one from the Crystallography Open Database", "before_relaxation": {"space_group": "R-3c", "cell": {"a": 10.964, "c": 17.033}, "sites": [["Li", "6a", 0, 0, 0.25], ["Ba", "6b", 0, 0, 0], ["B", "18e", 0.4306, 0, 0.25], ["B", "36f", 0.0646, 0.268, 0.1887], ["O", "18e", 0.1716, 0, 0.25], ["O", "36f", 0.016, 0.2688, 0.9725], ["O", "36f", 0.1067, 0.5514, 0.7933]]}}, "measured": ["The calculation began from the structure of COD 4336051 (Wu et al., Inorganic Chemistry, 2013, doi:10.1021/ic4015465)."], "notes_on_the_results": {"notes": ["Relaxed LiBaB₉O₁₅: space group R-3c, 52 atoms in the primitive cell, 11.52 Å³ per atom, 2.67 g/cm³", "Neighbours: Li has 3 O at 1.90 Å [LiO₃ trigonal plane]. Ba has 12 O (6 at 2.89 and 6 at 3.07 Å). B1 has 4 O (2 at 1.47 and 2 at 1.48 Å). B2 has 3 O (2 at 1.36 and 1 at 1.41 Å). O1 has 2 B at 1.41 Å (120° apart) and 1 Li at 1.90 Å. O2 and O3 have 2 B at 1.36 to 1.48 Å (119 to 122° apart) and 1 Ba at 2.89 to 3.07 Å.", "Formation energy: −2.589 eV per atom, from bcc Li (space group Im-3m), bcc Ba (space group Im-3m), α-rhombohedral B (space group R-3m) and O₂ molecules.", "Magnetism: no moments survive from a start with parallel spins.", "Band gap (PBEsol): 5.72 eV, direct, at Γ."]}, "run_times": {"this_calculation": ["The learned potential PET-MAD, first guess at the structure, which DFT may not use (52 atoms): 15 s on 4 vCPUs (AMD EPYC).", "PBEsol single point, 2 runs (52 atoms): 8 s (80 k-points) and 10 s (3×3×3 k-mesh, spin-polarised) on 16 vCPUs.", "PBEsol relaxation (52 atoms, 3×3×3 k-mesh, 6 steps): 8 s on 16 vCPUs (AMD EPYC).", "PBEsol single point with band energies (52 atoms, 3×3×3 k-mesh, bands at 27 k-points): 13 s on 16 vCPUs (Intel Xeon).", "PBEsol single point with band energies (52 atoms, 3×3×3 k-mesh, bands at 3 k-points): 11 s on 4 vCPUs (AMD EPYC).", "Together these used 12 vCPU-minutes."]}}